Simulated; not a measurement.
{"formula": "VFeNiSi", "space_group": "F-43m", "property": "orbital make-up of the electronic states", "method": {"name": "r²SCAN, with Löwdin's projections of the states", "program": "our DFT code", "known_error": "In our tests on 61 crystals, our DFT code and VASP agreed within 0.05 eV on a centre and 1 point on a share nine times in ten, but another choice of orbitals often changes a share by 10 to 60% of itself, and typically moves a centre by 0.1 eV, or by 0.3 for an early metal's d and 0.7 for a metal's p."}, "notes": ["Our DFT code projects the states on free atoms' orbitals, made orthogonal by Löwdin's method, and our own script averages over energy, so counts and shares are approximate.", "A shell's centre is the mean energy of the middle 80% of its filled states, over all its element's atoms, and its marks are the means around their 10% and 90% points. Its count includes its share of the bonds, so a formally empty shell has one too.", "Energies are from the Fermi level, and states are counted down to −12 eV, or −17 for V 3d and Si 3p. A shell may have gaps between its marks, so its centre is a mean and needn't be a level. Weight in a distant band can pull a mark far out, and the centre too.", "Densities of states are of both spins, and are converged to about 5%, except beside narrow peaks and in dips. Those at the Fermi level are averaged over about 0.1 eV, so beside a steep edge they take in its tail.", "The rest of the states lies in shells that aren't named, such as most elements' outer s, or in no orbital, as between the atoms. Most metals' empty p shells aren't projected on, so their neighbours' counts and shares take in part of that weight.", "The remaining notes are on the crystal's structure and ground state.", "r²SCAN puts the magnetic metals Cr, Fe and Co too low in energy beside many of their compounds, so one that has been made can seem unstable, most of all where that element is among its competing phases.", "r²SCAN can give a metal moments that are too large, or that the real one lacks, and can choose the wrong order."], "caution": "The crystal's structure or ground state is in some doubt; see the notes after the results.", "values": {"filled_shells": {"V 3d": {"electrons_per_atom": 4.0, "centre_eV": -2.66, "lower_mark_eV": -5.6, "upper_mark_eV": -0.4}, "Fe 3d": {"electrons_per_atom": 7.0, "centre_eV": -2.59, "lower_mark_eV": -4.8, "upper_mark_eV": -1.1}, "Ni 3d": {"electrons_per_atom": 8.9, "centre_eV": -2.9, "lower_mark_eV": -4.6, "upper_mark_eV": -1.1}, "Si 3p": {"electrons_per_atom": 3.3, "centre_eV": -4.95, "lower_mark_eV": -6.9, "upper_mark_eV": -1.9}}, "states_at_the_fermi_level_per_eV_per_atom": 0.62, "mean_states_per_eV_per_atom_in_ranges_from_the_fermi_level": {"−1.5 to 0 eV": 0.71, "−0.3 to 0 eV": 0.65, "0 to 0.3 eV": 0.72, "0 to 1.5 eV": 0.93}, "shares_at_the_fermi_level_percent": {"V 3d": 49, "Ni 3d": 25, "Fe 3d": 15, "Si 3p": 6, "the rest": 6}, "states_at_the_fermi_level_per_eV_per_atom_of_its_element": {"V 3d": 1.21, "Fe 3d": 0.36, "Ni 3d": 0.63, "Si 3p": 0.14}}, "structure": {"cell": {"a": 5.667}, "sites": [["V", "4a", 0, 0, 0], ["Fe", "4c", 0.25, 0.25, 0.25], ["Ni", "4d", 0.75, 0.75, 0.75], ["Si", "4b", 0.5, 0.5, 0.5]], "relaxed_in": "r²SCAN", "starting_structure": "a calculated one from the Alexandria database"}, "ground_state": {"method": "r²SCAN", "program": "our DFT code", "energy_above_hull_meV_per_atom": 113, "magnetic_order": "ferrimagnetic"}, "notes_on_the_results": {"notes": ["Within 1.5 eV of the Fermi level the density of states, per eV and atom and averaged over about 0.1 eV, is highest (1.27) at −1.40 eV. Within 1.5 eV of the Fermi level it is lowest (0.53) at −0.40 eV.", "The remaining notes are on the crystal's structure and ground state.", "The crystal's relaxation moved far from the starting structure.", "The crystal's relaxation began in space group I-4m2 with 4 atoms in the primitive cell, and ended within 0.03 Å of the higher symmetry of space group F-43m.", "In its magnetic order, a distortion shifts atoms by up to 0.01 Å, which is averaged out in the structure that is given."]}, "run_times": {"this_property": ["Our DFT code, r²SCAN single point with density of states (8 atoms, 486 k-points, 3,072-point k-mesh for the density of states, spin-polarised): 37 s on 16 vCPUs (AMD EPYC)."]}}